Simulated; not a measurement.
{"material": "amorphous SiO₂/largely crystalline HfO₂ with an oxide layer of Ga, at 3.6×10¹⁴ cations/cm²", "family": "thinner and thicker dipole layers between amorphous silica and largely crystalline hafnia", "design": {"dopant": "Ga", "codopant": null, "share": 50, "cations": 4}, "added_cations_1e14_per_cm2": {"Ga": 3.63}, "method": "Learned potentials made this structure. NEP89 quenched the two films, and PET-MAD relaxed them, and then, with every mass set to 25 u, melted the middle of the stack at 5000 K, held it at 3200 K for 4.5 ps, cooled it to 1400 K in 9 ps and then to 100 K, and relaxed it. r²SCAN at 500 eV (PAW, Γ point, dipole correction) then relaxed it for up to 12 steps, towards 0.12 eV/Å. Atoms tagged 0 stayed where the potentials put them, and those tagged 2 moved as one body. The undoped stacks' and crystalline oxides' values were calculated beforehand in the DFT code, with the same PAW files. A threshold shift is the vacuum step of a blank, which is the same stack with a layer of HfO₂, less this stack's. The blank's layer has as many cations as this one. What HSE06 adds to the blank is taken from a blank with eight. No cell was tested for whether bonds still join the silica to the hafnia.", "check_against_measurements": "At this dose the method failed its check. With La, Al and Y, mean shifts from the blank were 0.165 V off, where predicting no shift gives 0.166, though the three came out in the measured order. From the stack with no layer, which wasn't the check's zero, they were 0.05 V off. The measured values were interpolated or scaled from other doses, and the other elements and quantities are unchecked at this one. No measured shift was compared for Ga.", "limits": "There is no silicon channel, gate metal or fixed charge, and the layer was put at the interface by hand. The potentials have no explicit long-range electrostatics. PET-MAD's energies favour large dipoles more than r²SCAN's do, so it probably exaggerates differences between layers. The slab's free faces can set its gap. The melt's height is fixed by an assumed volume for each oxide, which the added thickness mostly repeats.", "note": "This is one small glass. Its step scatters from glass to glass by 0.6 to 1.2 V, depending on the layer, so only the mean of many is a prediction. A state's shares are as the DFT code divides it among the atoms, and another division would give other shares.", "zero_of_the_shifts": "The blank only adds HfO₂ to HfO₂, which should shift nothing, yet its vacuum step lies 0.21 ± 0.05 V from that of the stack with no layer, for an unknown cause. So the zero of these shifts is unsure by about that much, and those from the blank were mostly more negative than the measured ones.", "threshold_shift_of_all_cells_V": {"mean": 0.1, "standard_error": 0.074, "cells": 126, "mean_from_the_stack_with_no_layer": 0.311}, "r2SCAN": {"vacuum_step_hafnia_less_silica_eV": -1.722, "slab_gap_eV": 4.524, "highest_filled_state_shares": {"Si": 0.0, "O": 0.95, "Hf": 0.05, "Ga": 0.0}, "lowest_empty_state_shares": {"Si": 0.0, "O": 0.44, "Hf": 0.53, "Ga": 0.03}, "threshold_shift_V": 0.066, "largest_force_left_eV_per_angstrom": 0.111, "dopants": {"Ga": {"effective_coordination_number": 3.96, "oxygen_bond_angstrom": 1.851, "share_of_its_oxygens_on_Si": 0.35, "share_of_its_oxygens_on_Hf": 0.71}}, "Si_O_Si_bridges": 43, "oxygens_on_one_Si": 10, "O_O_bonds": 0}, "structure_from_the_learned_potentials": {"cell_angstrom": [10.5, 10.5, 28.0], "elements": "Si O O Si O O Si O O O O O O O O O O O Si Si O Si O O O O Si Si O O Si O O Si Si O Si O Si Si O O O O Si Si O O O O O O O Si Si O O O Si Si Si O O Si O O O Si O O O Si O O O O Hf O O O O Hf O O O O Hf O O O O O O Hf O Hf O O Hf O O O O Hf Hf Hf Hf Hf O Hf Hf Hf Hf O Hf Hf Hf O Hf O O O O Hf O Hf O O O O O O O O O O Hf O O Hf O Hf O O O O Ga Ga Ga O O O O Ga", "tags": "0010011010001101100100001001101110110010011110000110110111001001011101011112112111121122221212222122122211212111212211221112211122121222112221121111111111", "positions_angstrom": [[9.808, 4.388, 6.239], [6.827, 3.411, 8.033], [10.006, 7.017, 12.385], [0.954, 9.727, 6.686], [6.502, 7.398, 5.69], [4.787, 6.866, 10.197], [3.004, 4.518, 9.485], [2.878, 5.903, 8.595], [8.474, 7.382, 10.063], [0.759, 0.532, 5.701], [5.803, 4.938, 6.242], [9.678, 7.114, 7.694], [4.554, 7.12, 12.74], [4.276, 9.648, 11.574], [9.866, 4.404, 7.854], [2.946, 8.382, 9.208], [9.26, 2.004, 14.818], [4.779, 7.23, 7.528], [6.358, 0.833, 6.674], [7.233, 8.882, 14.228], [8.28, 4.0, 5.845], [10.03, 7.358, 6.131], [0.396, 3.266, 5.746], [7.738, 0.859, 7.573], [6.387, 4.15, 10.586], [0.888, 8.255, 6.005], [6.811, 3.658, 6.436], [9.898, 6.98, 10.779], [1.856, 9.964, 10.964], [4.859, 0.7, 7.391], [10.467, 4.208, 9.344], [2.404, 7.316, 11.488], [3.753, 9.133, 14.245], [3.263, 0.778, 7.825], [5.8, 3.329, 9.275], [3.362, 4.94, 11.062], [3.914, 7.117, 8.871], [10.159, 9.804, 7.708], [4.645, 8.775, 12.934], [6.037, 6.415, 6.886], [4.265, 3.652, 8.852], [10.239, 1.542, 12.033], [5.774, 1.909, 10.146], [1.563, 3.777, 9.368], [3.813, 6.469, 11.459], [0.844, 1.93, 6.551], [7.196, 6.24, 8.044], [6.655, 10.052, 5.693], [10.175, 5.834, 5.564], [3.68, 3.021, 14.913], [10.372, 5.55, 10.223], [2.39, 1.992, 7.114], [0.36, 8.108, 10.109], [3.345, 0.304, 10.933], [7.415, 8.677, 6.088], [8.327, 10.131, 14.257], [9.519, 3.156, 10.095], [3.386, 0.813, 9.422], [9.21, 0.554, 8.22], [8.287, 7.394, 8.463], [5.184, 2.84, 14.327], [6.299, 2.237, 5.83], [8.869, 8.301, 5.443], [1.878, 8.412, 10.427], [10.222, 1.77, 7.751], [7.789, 2.11, 11.813], [6.202, 9.166, 13.035], [6.342, 2.742, 11.468], [7.6, 8.695, 7.73], [9.024, 0.615, 9.833], [2.43, 9.941, 7.354], [9.144, 1.834, 10.928], [2.87, 5.474, 18.985], [7.87, 7.42, 14.071], [6.296, 5.338, 18.874], [6.308, 8.993, 22.546], [6.433, 4.371, 16.802], [1.15, 10.394, 13.826], [2.809, 8.996, 22.547], [10.117, 8.597, 15.512], [9.612, 5.458, 18.863], [10.372, 0.18, 15.153], [7.558, 5.967, 16.657], [4.554, 6.59, 20.543], [5.863, 1.422, 14.791], [6.156, 3.992, 14.911], [4.552, 2.593, 22.119], [9.806, 6.554, 22.504], [1.056, 9.315, 20.734], [2.806, 3.741, 22.557], [5.339, 2.868, 12.7], [6.303, 1.3, 22.49], [4.704, 10.422, 16.998], [2.806, 10.43, 21.014], [1.048, 1.345, 20.534], [6.308, 10.431, 21.017], [4.552, 1.34, 20.534], [1.359, 10.04, 16.711], [9.807, 10.435, 21.02], [9.808, 8.998, 22.552], [0.853, 7.506, 17.7], [4.557, 9.313, 20.728], [8.056, 1.344, 20.538], [4.558, 7.847, 22.124], [1.144, 1.232, 18.172], [9.694, 6.945, 14.348], [1.053, 2.593, 22.124], [1.011, 5.774, 18.343], [6.301, 3.741, 22.547], [3.263, 9.35, 16.154], [7.912, 6.656, 18.432], [10.032, 3.433, 16.154], [8.059, 7.847, 22.125], [8.505, 8.463, 17.785], [6.304, 5.181, 21.023], [2.805, 5.182, 21.03], [4.536, 6.478, 18.364], [1.357, 4.483, 16.795], [1.057, 7.849, 22.129], [9.804, 1.302, 22.495], [7.975, 0.569, 16.81], [2.994, 2.465, 17.795], [6.416, 0.284, 18.943], [9.806, 5.184, 21.03], [8.059, 6.593, 20.542], [4.526, 1.328, 18.45], [0.79, 1.812, 16.176], [10.102, 10.416, 18.709], [8.057, 4.067, 20.737], [8.06, 9.316, 20.732], [4.447, 4.988, 16.945], [2.806, 6.554, 22.5], [8.171, 3.31, 16.906], [2.802, 1.299, 22.485], [1.055, 4.068, 20.742], [6.309, 6.551, 22.495], [6.699, 9.441, 17.416], [10.018, 2.537, 18.288], [4.551, 4.064, 20.732], [8.054, 2.595, 22.124], [9.803, 3.744, 22.556], [8.036, 1.848, 18.364], [2.809, 0.201, 18.942], [1.052, 6.596, 20.546], [3.645, 7.745, 17.112], [9.896, 5.134, 15.054], [1.308, 0.849, 12.34], [3.078, 3.776, 16.477], [7.613, 1.231, 14.983], [6.082, 2.662, 18.072], [6.11, 7.853, 18.478], [2.941, 1.494, 11.93], [6.382, 8.893, 15.589], [10.305, 8.931, 17.51]]}, "structure_after_r2SCAN": {"cell_angstrom": [10.5, 10.5, 28.0], "elements": "Si O O Si O O Si O O O O O O O O O O O Si Si O Si O O O O Si Si O O Si O O Si Si O Si O Si Si O O O O Si Si O O O O O O O Si Si O O O Si Si Si O O Si O O O Si O O O Si O O O O Hf O O O O Hf O O O O Hf O O O O O O Hf O Hf O O Hf O O O O Hf Hf Hf Hf Hf O Hf Hf Hf Hf O Hf Hf Hf O Hf O O O O Hf O Hf O O O O O O O O O O Hf O O Hf O Hf O O O O Ga Ga Ga O O O O Ga", "tags": "0010011010001101100100001001101110110010011110000110110111001001011101011112112111121122221212222122122211212111212211221112211122121222112221121111111111", "positions_angstrom": [[9.808, 4.388, 6.239], [6.827, 3.411, 8.033], [10.095, 6.948, 12.378], [0.954, 9.727, 6.686], [6.502, 7.398, 5.69], [4.805, 6.845, 10.178], [3.008, 4.517, 9.48], [2.878, 5.903, 8.595], [8.507, 7.376, 10.064], [0.759, 0.532, 5.701], [5.803, 4.938, 6.242], [9.678, 7.114, 7.694], [4.634, 7.064, 12.724], [4.417, 9.642, 11.608], [9.866, 4.404, 7.854], [2.965, 8.384, 9.22], [9.546, 1.798, 14.818], [4.779, 7.23, 7.528], [6.358, 0.833, 6.674], [7.432, 8.694, 14.208], [8.28, 4.0, 5.845], [10.03, 7.358, 6.131], [0.396, 3.266, 5.746], [7.738, 0.859, 7.573], [6.396, 4.121, 10.6], [0.888, 8.255, 6.005], [6.811, 3.658, 6.436], [9.937, 6.976, 10.774], [1.962, 9.942, 11.009], [4.859, 0.7, 7.391], [10.491, 4.21, 9.331], [2.46, 7.304, 11.504], [3.981, 9.055, 14.278], [3.263, 0.778, 7.825], [5.802, 3.317, 9.281], [3.378, 4.924, 11.057], [3.914, 7.117, 8.871], [10.159, 9.804, 7.708], [4.815, 8.711, 12.928], [6.037, 6.415, 6.886], [4.265, 3.652, 8.852], [10.339, 1.5, 11.986], [5.814, 1.884, 10.13], [1.579, 3.764, 9.348], [3.858, 6.442, 11.455], [0.844, 1.93, 6.551], [7.196, 6.24, 8.044], [6.655, 10.052, 5.693], [10.175, 5.834, 5.564], [3.963, 2.798, 14.995], [10.423, 5.566, 10.184], [2.39, 1.992, 7.114], [0.393, 8.134, 10.149], [3.452, 0.275, 10.945], [7.415, 8.677, 6.088], [8.56, 9.914, 14.23], [9.571, 3.152, 10.102], [3.419, 0.778, 9.424], [9.21, 0.554, 8.22], [8.287, 7.394, 8.463], [5.442, 2.652, 14.35], [6.299, 2.237, 5.83], [8.869, 8.301, 5.443], [1.92, 8.405, 10.456], [10.222, 1.77, 7.751], [7.867, 2.089, 11.796], [6.398, 8.995, 13.011], [6.412, 2.695, 11.453], [7.6, 8.695, 7.73], [9.042, 0.602, 9.829], [2.43, 9.941, 7.354], [9.218, 1.816, 10.917], [3.192, 5.248, 18.994], [8.038, 7.212, 14.098], [6.626, 5.108, 18.875], [6.637, 8.742, 22.553], [6.757, 4.139, 16.821], [1.333, 10.312, 13.772], [3.139, 8.744, 22.555], [10.386, 8.377, 15.487], [9.939, 5.228, 18.868], [10.638, -0.016, 15.174], [7.92, 5.716, 16.671], [4.883, 6.339, 20.551], [6.153, 1.232, 14.749], [6.442, 3.782, 14.929], [4.882, 2.341, 22.127], [10.135, 6.303, 22.512], [1.385, 9.063, 20.742], [3.135, 3.489, 22.565], [5.458, 2.748, 12.726], [6.633, 1.048, 22.498], [5.025, 10.23, 17.023], [3.136, 10.178, 21.022], [1.378, 1.093, 20.542], [6.637, 10.179, 21.025], [4.881, 1.088, 20.541], [1.656, 9.821, 16.705], [10.137, 10.183, 21.028], [10.137, 8.746, 22.56], [1.175, 7.296, 17.707], [4.886, 9.061, 20.736], [8.386, 1.092, 20.546], [4.887, 7.595, 22.132], [1.452, 1.01, 18.186], [9.87, 6.745, 14.341], [1.383, 2.341, 22.132], [1.329, 5.577, 18.373], [6.63, 3.49, 22.555], [3.576, 9.159, 16.21], [8.236, 6.432, 18.44], [10.327, 3.239, 16.143], [8.388, 7.595, 22.132], [8.814, 8.236, 17.776], [6.634, 4.929, 21.031], [3.134, 4.93, 21.037], [4.856, 6.256, 18.377], [1.646, 4.271, 16.82], [1.386, 7.597, 22.137], [10.133, 1.05, 22.502], [8.29, 0.338, 16.792], [3.292, 2.25, 17.843], [6.741, 0.047, 18.952], [10.135, 4.933, 21.038], [8.389, 6.341, 20.55], [4.839, 1.117, 18.469], [1.075, 1.606, 16.202], [10.414, 10.173, 18.719], [8.386, 3.815, 20.745], [8.39, 9.064, 20.74], [4.766, 4.769, 16.972], [3.136, 6.302, 22.508], [8.485, 3.069, 16.922], [3.131, 1.048, 22.493], [1.385, 3.816, 20.75], [6.639, 6.299, 22.502], [7.004, 9.217, 17.413], [10.323, 2.297, 18.331], [4.881, 3.812, 20.74], [8.384, 2.343, 22.132], [10.133, 3.492, 22.564], [8.362, 1.6, 18.369], [3.128, -0.042, 18.943], [1.381, 6.344, 20.554], [3.974, 7.538, 17.131], [10.184, 4.928, 15.019], [1.412, 0.848, 12.332], [3.368, 3.577, 16.534], [7.896, 1.023, 14.969], [6.398, 2.43, 18.083], [6.441, 7.62, 18.478], [3.057, 1.481, 11.926], [6.607, 8.724, 15.585], [10.609, 8.704, 17.492]]}, "run_times": ["melt and quench of 2 cells with the learned potential PET-MAD, 64 runs (154 atoms): 1,950 to 4,652 s each on 4 vCPUs (AMD EPYC, Intel Xeon).", "r²SCAN relaxation, 128 runs (154 atoms): 86 to 663 s each on 16 vCPUs (AMD EPYC, Intel Xeon).", "HSE06 single point, 4 runs (154 atoms): 330 to 685 s each on 16 vCPUs (AMD EPYC, Intel Xeon)."]}